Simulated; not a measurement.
{"material": "GaN with Er on 8.33% of the cation sites, stress-free", "wanted": "its permittivity, stiffness and piezoelectric constants", "series": ["GaN with 4 X on cation sites, in a cell of 48 formula units, stress-free: the element X changes", "GaN with n Er on cation sites, in a cell of 48 formula units, stress-free: the number n changes"], "method": "Plane-wave PAW DFT in our DFT code, at 0 K, in a neutral periodic cell of 48 formula units, Ga44Er4N48, with a smooth cutoff centred at 570 eV (510 in HSE06). Structures were searched with the learned potential PET-MAD, and relaxed on the forces of r²SCAN+rVV10. The cations are in one fixed quasi-random arrangement. The cell's a and c are relaxed, and it keeps its hexagonal shape. The 4f shell of Er is held in the core. Values in r²SCAN, PBEsol, LDA and HSE06 are each relaxed again in that functional, on its own lattice. Gaps are between the last filled and the first empty level on four k-points that include Γ, after a search for lower electronic states. Optical permittivities and Born charges are by perturbation theory, on k-points that our DFT code refines. The ions' harmonic response, the stiffness and the Berry phases are by finite differences on a shifted 2×2×2 k-mesh, and in HSE06 on those four points.", "definitions": "Permittivities are relative and at fixed strain, stiffnesses are at fixed field, and piezoelectric constants are the proper ones. All are those of one domain, with no part from moving walls, hopping defects or a change of phase. Axis 3 is c, from a cation to the anion that it bonds along c, and the tensors are averaged about it. d33f = e33/C33 and e31f = e31 − e33·C13/C33 are a clamped film's, kt² = e33²/(e33² + ε₀·ε33·C33), and the sound speed is the longitudinal one at open circuit. The effective polar frequency is that at which one vibration with all the Born charges' strength would give the ions' part of the permittivity. The shifts are means along axis 3, for a field or a strain along it, and linearity is tested only there. Coordinations are Hoppe's effective ones.", "known_errors": ["Mean errors of r²SCAN+rVV10 against measurements at room temperature, with marks that were set beforehand: undoped wurtzites' stiffness, 5% on 15 values (mark 10%); undoped wurtzites' piezoelectric constants, 17% on 6 values (mark 20%); undoped wurtzites' static permittivity, 8% on 5 values (mark 15%); d33 in wurtzite alloys other than AlScN, 57% on 4 values (mark 30%), which misses; their gain in d33, 37% on 6 changes with doping (mark 50%); wurtzites' optical permittivity, 12% on 11 values (mark 10%) and 37% on 5 changes with doping (mark 50%), which misses.", "For GaN alone, the sizes were off by these amounts: static permittivity +0 to +1% (2 values); stiffness −2 to +5% (5 values); optical permittivity +1% (1 value).", "Most alloys' measured values are films' or resonators', and laboratories differ by up to about half, so that error may not all be the method's. Strained films, GaN's piezoelectric constants and hosts other than AlN, GaN and ZnO weren't checked against measurements.", "Against denser k-meshes, in three alloys, the semilocal permittivities, stiffnesses and e33 moved by 0.2% at most, and the shears' e by under 2%.", "In 8 polar cells VASP, along our DFT code's patterns of shifts, differed on average by 12.6% in the ions' part of ε33, 1.2% in e33 and 0.3% in C33.", "In 12 nitride alloys, the standard deviation between two or three quasi-random arrangements was 0 to 8% in e33, 1 to 12% in d33f and 0 to 5% in ε33."], "phases": {"wurtzite": {"static_permittivity_33": {"r²SCAN+rVV10": 11.35, "r²SCAN": 11.44, "PBEsol": 12.01, "LDA": 11.54, "HSE06": 11.09}, "static_permittivity_11": {"r²SCAN+rVV10": 9.97, "r²SCAN": 10.04, "PBEsol": 10.54, "LDA": 10.16, "HSE06": 9.67}, "optical_permittivity_33": {"r²SCAN+rVV10": 5.72, "r²SCAN": 5.71, "PBEsol": 6.23, "LDA": 6.04, "HSE06": 5.37}, "optical_permittivity_11": {"r²SCAN+rVV10": 5.57, "r²SCAN": 5.56, "PBEsol": 6.05, "LDA": 5.87, "HSE06": 5.23}, "e33_C_per_m2": {"r²SCAN+rVV10": 1.08, "r²SCAN": 1.01, "PBEsol": 1.04, "LDA": 1.11, "HSE06": 1.06}, "e31_C_per_m2": {"r²SCAN+rVV10": -0.5, "r²SCAN": -0.46, "PBEsol": -0.48, "LDA": -0.52, "HSE06": -0.47}, "e15_C_per_m2": {"r²SCAN+rVV10": -0.31, "r²SCAN": -0.28, "PBEsol": -0.29, "LDA": -0.32, "HSE06": -0.29}, "d33_pm_per_V": {"r²SCAN+rVV10": 4.6, "r²SCAN": 4.3, "PBEsol": 4.8, "LDA": 4.8, "HSE06": 4.5}, "d31_pm_per_V": {"r²SCAN+rVV10": -2.2, "r²SCAN": -2.0, "PBEsol": -2.2, "LDA": -2.3, "HSE06": -2.1}, "d15_pm_per_V": {"r²SCAN+rVV10": -3.5, "r²SCAN": -3.2, "PBEsol": -3.5, "LDA": -3.7, "HSE06": -3.2}, "d33f_pm_per_V": {"r²SCAN+rVV10": 3.21, "r²SCAN": 3.03, "PBEsol": 3.28, "LDA": 3.28, "HSE06": 3.15}, "e31f_C_per_m2": {"r²SCAN+rVV10": -0.85, "r²SCAN": -0.78, "PBEsol": -0.82, "LDA": -0.89, "HSE06": -0.81}, "thickness_coupling_kt2_percent": {"r²SCAN+rVV10": 3.3, "r²SCAN": 2.9, "PBEsol": 3.1, "LDA": 3.4, "HSE06": 3.3}, "C33_GPa": {"r²SCAN+rVV10": 336, "r²SCAN": 333, "PBEsol": 317, "LDA": 339, "HSE06": 335}, "C11_GPa": {"r²SCAN+rVV10": 325, "r²SCAN": 322, "PBEsol": 307, "LDA": 327, "HSE06": 328}, "C12_GPa": {"r²SCAN+rVV10": 136, "r²SCAN": 132, "PBEsol": 128, "LDA": 139, "HSE06": 133}, "C13_GPa": {"r²SCAN+rVV10": 110, "r²SCAN": 106, "PBEsol": 104, "LDA": 113, "HSE06": 107}, "C44_GPa": {"r²SCAN+rVV10": 87, "r²SCAN": 88, "PBEsol": 82, "LDA": 86, "HSE06": 90}, "sound_speed_along_c_km_per_s": {"r²SCAN+rVV10": 7.32, "r²SCAN": 7.29, "PBEsol": 7.12, "LDA": 7.27, "HSE06": 7.33}, "gap_eV": {"r²SCAN+rVV10": 2.37, "r²SCAN": 2.36, "PBEsol": 1.91, "LDA": 2.15, "HSE06": 3.17}, "lattice_constants_A": {"r²SCAN+rVV10": [3.228, 5.209], "r²SCAN": [3.235, 5.221], "PBEsol": [3.232, 5.218], "LDA": [3.202, 5.172], "HSE06": [3.237, 5.214]}, "what_explains_them_in_r²SCAN+rVV10": {"c_over_a": 1.614, "mean_u": 0.3791, "least_and_most_buckling_of_a_column_A": [0.5, 0.68], "volume_per_cation_site_A3": 23.5, "density_g_per_cm3": 6.491, "by_element": {"Ga": {"coordination": 4.0, "bond_A": 1.951, "bader_charge_e": 1.65, "born_charge_11_33_e": [2.66, 2.78], "shift_against_N_pm_per_MV_per_cm": 0.24, "shift_against_N_pm_per_percent_of_strain": 0.78}, "Er": {"coordination": 4.0, "bond_A": 2.182, "bader_charge_e": 1.93, "born_charge_11_33_e": [2.99, 3.31], "shift_against_N_pm_per_MV_per_cm": 0.42, "shift_against_N_pm_per_percent_of_strain": 3.21}, "N": {"coordination": 3.9, "bond_A": 1.96, "bader_charge_e": -1.68, "born_charge_11_33_e": [-2.68, -2.82]}}, "largest_shear_stress_that_the_held_shape_leaves_GPa": 0.3, "effective_polar_frequency_11_33_per_cm": [539, 502], "ions'_part_of_the_permittivity_33": {"linear": 5.63, "between fields of ±1 MV/cm": 5.63}, "with_the_ions_clamped": {"e33_C_per_m2": -0.87, "C33_GPa": 427}, "ions'_part_of_e33_C_per_m2": {"linear": 1.95, "between strains of ±0.5%": 1.95}}}}, "changes": {"from": "GaN, stress-free", "the wurtzite phase's static permittivity along c": {"r²SCAN+rVV10": 0.81, "r²SCAN": 0.81, "PBEsol": 0.82, "LDA": 0.84, "HSE06": 0.81, "methods_agree_on_the_sign": "yes"}, "the wurtzite phase's e33, in C/m²": {"r²SCAN+rVV10": 0.29, "r²SCAN": 0.28, "PBEsol": 0.29, "LDA": 0.3, "HSE06": 0.29, "methods_agree_on_the_sign": "yes"}, "the wurtzite phase's d33 with its plane clamped, in pm/V": {"r²SCAN+rVV10": 1.25, "r²SCAN": 1.21, "PBEsol": 1.32, "LDA": 1.3, "HSE06": 1.23, "methods_agree_on_the_sign": "yes"}, "the wurtzite phase's thickness coupling kt², in %": {"r²SCAN+rVV10": 1.7, "r²SCAN": 1.5, "PBEsol": 1.6, "LDA": 1.7, "HSE06": 1.7, "methods_agree_on_the_sign": "yes"}, "the wurtzite phase's C33, in GPa": {"r²SCAN+rVV10": -68, "r²SCAN": -66, "PBEsol": -65, "LDA": -70, "HSE06": -66, "methods_agree_on_the_sign": "yes"}}, "r²SCAN+rVV10_structure_of_the_wurtzite_phase": {"cell_A": [[9.684, 0.0, 0.0], [0.0, 11.182, 0.0], [0.0, 0.0, 10.417]], "fractional_positions": {"Ga": "0.9991 0.0020 0.0002; 0.1651 0.2504 0.9988; 0.0015 0.1668 0.2509; 0.1583 0.4149 0.2470; 0.9943 0.9997 0.5007; 0.1604 0.2516 0.5007; 0.9998 0.1673 0.7497; 0.1634 0.4184 0.7534; 0.9983 0.5006 0.9999; 0.1645 0.7495 0.0001; 0.0025 0.6673 0.2506; 0.1600 0.9155 0.2463; 0.9935 0.4983 0.5013; 0.1590 0.7535 0.5006; 0.0005 0.6654 0.7497; 0.1627 0.9162 0.7557; 0.3322 0.0002 0.0027; 0.5004 0.2471 0.0047; 0.3297 0.1717 0.2475; 0.5060 0.4083 0.2499; 0.5063 0.2449 0.4963; 0.3309 0.1611 0.7535; 0.3313 0.5015 0.0095; 0.4959 0.7525 0.9952; 0.3290 0.6776 0.2482; 0.5016 0.9201 0.2458; 0.5056 0.7535 0.5058; 0.3280 0.6702 0.7519; 0.5009 0.9171 0.7545; 0.6684 0.0004 0.9997; 0.8340 0.2489 0.0002; 0.6698 0.1639 0.2499; 0.8363 0.4105 0.2508; 0.6742 0.9976 0.4998; 0.8336 0.2487 0.4999; 0.6689 0.1598 0.7492; 0.8386 0.4156 0.7513; 0.6687 0.4959 0.0015; 0.8387 0.7532 0.9974; 0.8384 0.9207 0.2499; 0.6771 0.4992 0.5036; 0.8352 0.7505 0.5047; 0.6717 0.6699 0.7524; 0.8360 0.9174 0.7508", "Er": "0.3332 0.9996 0.4932; 0.5001 0.4123 0.7489; 0.3294 0.5037 0.4806; 0.6666 0.6687 0.2454", "N": "0.0005 0.0046 0.1868; 0.1641 0.2513 0.1853; 0.9983 0.1640 0.4397; 0.1420 0.4086 0.4311; 0.0003 0.0017 0.6896; 0.1673 0.2507 0.6907; 0.9999 0.1672 0.9374; 0.1663 0.4177 0.9430; 0.9964 0.5016 0.1871; 0.1632 0.7502 0.1863; 0.9978 0.6634 0.4400; 0.1446 0.9113 0.4312; 0.0002 0.4994 0.6897; 0.1630 0.7530 0.6896; 0.0005 0.6655 0.9369; 0.1648 0.9165 0.9437; 0.3300 0.0028 0.1951; 0.5012 0.2438 0.1907; 0.3308 0.1873 0.4320; 0.5222 0.4085 0.4399; 0.3300 0.9951 0.7040; 0.4997 0.2263 0.6817; 0.3327 0.1671 0.9421; 0.4966 0.4159 0.9585; 0.3333 0.5017 0.2039; 0.4828 0.7612 0.1783; 0.3332 0.6944 0.4341; 0.5223 0.9104 0.4312; 0.3171 0.5090 0.6905; 0.4998 0.7502 0.6950; 0.3308 0.6662 0.9405; 0.5006 0.9195 0.9413; 0.6699 0.9996 0.1867; 0.8358 0.2464 0.1885; 0.6717 0.1618 0.4374; 0.8343 0.4133 0.4384; 0.6692 0.9951 0.6889; 0.8324 0.2491 0.6888; 0.6670 0.1669 0.9384; 0.8346 0.4146 0.9387; 0.6705 0.4822 0.1857; 0.8522 0.7607 0.1825; 0.6687 0.6653 0.4555; 0.8349 0.9142 0.4385; 0.6851 0.5077 0.6895; 0.8373 0.7527 0.6926; 0.6677 0.6668 0.9451; 0.8343 0.9188 0.9377"}}, "run_times": ["one phase's search with PET-MAD, and its r²SCAN+rVV10 relaxations in our DFT code (96 atoms): 144 s on 4 vCPUs (AMD EPYC).", "one phase's search with PET-MAD, and its r²SCAN+rVV10 relaxations in our DFT code (96 atoms): 195 s on 8 vCPUs (AMD EPYC).", "r²SCAN+rVV10 relaxations and responses to fields and strains, for 1 phase, in our DFT code (96 atoms): 121 s on one H200.", "the phases relaxed again in r²SCAN, in our DFT code, with steps from PET-MAD (96 atoms): 47 s on 4 vCPUs (AMD EPYC).", "r²SCAN relaxations and responses to fields and strains, for 1 phase, in our DFT code (96 atoms): 81 s on one H200.", "the phases relaxed again in PBEsol, in our DFT code, with steps from PET-MAD (96 atoms): 40 s on 4 vCPUs (AMD EPYC).", "PBEsol relaxations and responses to fields and strains, for 1 phase, in our DFT code (96 atoms): 72 s on one H100.", "the phases relaxed again in LDA, in our DFT code, with steps from PET-MAD (96 atoms): 60 s on 4 vCPUs (AMD EPYC).", "LDA relaxations and responses to fields and strains, for 1 phase, in our DFT code (96 atoms): 68 s on one H100.", "HSE06 relaxations and responses to fields and strains, for 1 phase, in our DFT code (96 atoms): 236 s on one H100."]}